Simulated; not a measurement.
{"formula": "InSe", "space_group": "R3m", "property": "a dopant's or impurity's charge states, levels and formation energy", "of": {"defect": "interstitial Ni"}, "series": ["Guests between the atoms in InSe (R3m)", "Ni between the atoms in different crystals"], "results": {"r²SCAN+rVV10": {"method": {"name": "r²SCAN+rVV10 supercell at one k-point, searched from several starting structures in PBEsol, corrected for its size, and set against HSE06's band edges, with the energies of the states that are stable or nearly so from a larger supercell of 128 atoms at four k-points", "program": "VASP 6.6.1 for the supercells and the alignment of the band edges, and our DFT code for the host's permittivities, gap in HSE06 and competing phases, with our own scripts for the search, the relaxations and the size correction", "known_error": "As it's run here, against 10 measured levels of interstitials (all in Si or Ge), this method was 0.08 eV off on average, or 7% of the gap (18% at worst), where guessing mid-gap is 27% off. Any that it didn't find in the gap (2) count as at its edge. That passed our mark. The tests of the method as it's run here weren't blind: the calculation, and our rules for which values count, were refined after results on those cases had been seen, though nothing was fitted to them. Formation energies were checked only for 8 interstitial 3d metals in Si, and were 0.43 eV (16%) from measured ones on average, and mostly too low.", "formation_energies": "They are VASP's, all raised by 0.02 eV, which is our DFT code's difference from it on single points at a charge of 0, each with its own elements. That is because VASP's PAW files here are lighter."}, "values": {"host_band_gap_in_HSE06_eV": 1.16, "stable_charges": [1, 0], "transition_levels": [{"charges": "+1/0", "above_valence_band_eV": 0.36, "below_conduction_band_eV": 0.8}], "formation_energy_with_fermi_level_at_valence_band_top_eV": {"+2": 1.22, "+1": 0.79, "0": 1.15, "-1": 3.07}, "formation_energy_with_fermi_level_in_mid_gap_eV": 1.15, "growth_for_these_energies": {"favours_the_defect": "most", "chemical_potentials_from_elements_at_0_K_eV": {"Ni": 0.0}, "in_equilibrium_with": ["elemental Ni"]}, "unpaired_electrons": {"+1": 1, "0": 0}, "capture_of_a_carrier": {"check_of_the_relaxation_energy": {"method": "r²SCAN+rVV10 in VASP, on its own structures, corrected for each cell's size", "in_the_first_supercell_at_one_k_point_eV": 0.13, "in_128_atoms_with_four_k_points_eV": 0.13}, "charge_before": 1, "captures": "electron", "zero_phonon_line_eV": 0.8, "relaxation_energy_eV": 0.13, "mean_phonon_energy_meV": null, "huang_rhys_factor": null, "classical_barrier_to_nonradiative_capture_eV": null, "emission_peak_if_radiative_eV": 0.67, "emission_width_at_300_K_eV": 0.19}}, "bader_charges": {"method": "Bader's partition of r²SCAN+rVV10's density in our DFT code, on VASP's structures and spins, in units of e. They are usually much smaller than formal charges.", "by_the_cell's_charge": {"+1": {"guest": 0.03, "nearest_neighbours": [{"element": "In", "count": 6, "mean_charge": 0.8, "in_the_perfect_crystal": 0.77}, {"element": "Se", "count": 2, "mean_charge": -0.72, "in_the_perfect_crystal": -0.77}]}, "0": {"guest": -0.11, "nearest_neighbours": [{"element": "In", "count": 6, "mean_charge": 0.76, "in_the_perfect_crystal": 0.77}, {"element": "Se", "count": 2, "mean_charge": -0.75, "in_the_perfect_crystal": -0.77}]}}}, "second_code": {"method": "Our DFT code repeated the stable states in r²SCAN+rVV10 as single points on VASP's structures and spins, with its own PAW files and its own energies of the elements. It then searched each for a lower electronic state, with the spin free and the atoms held. The structures, the band edges, any change in a larger supercell and any hydrogen-like estimate are taken from the first calculation, so those aren't checked.", "levels_above_valence_band": {"(+1/0)": {"VASP_eV": 0.36, "dft_eV": 0.38, "difference_as_percent_of_the_gap": 2.3}}, "formation_energy_from_the_elements_in_mid_gap": {"VASP_eV": 1.13, "dft_eV": 1.15, "difference_as_percent": 1.4}, "search_by_charge": {"+1": "It found no state more than 0.05 eV lower.", "0": "It found no state more than 0.05 eV lower."}}, "g0w0": {"method": "Our DFT code ran G₀W₀ from r²SCAN, without spin–orbit coupling, on the host's own cell, with a k-mesh of 7×7×3, and on the defect's closed shells, with the supercell's 48 sites and one k-point. A closed shell's quasiparticle gives the level with the atoms held, and our own code corrects that for the cell's size, taking its charge as a point. VASP's energy of the relaxation that follows is added where an electron leaves, and subtracted where one arrives. A level that takes several electrons at once is the mean of its steps. These levels weren't converged in the cell's size or checked against measurements, and a d or f level can depend strongly on the functional from which G₀W₀ starts.", "host's_gap_eV": 1.38, "levels": {"(+1/0)": {"r²SCAN+rVV10's_level_as_percent_of_HSE06's_gap": 31, "G₀W₀'s_level_above_its_valence_band_eV": 0.56, "as_percent_of_its_gap": 41, "steps": [{"from_charge": 0, "to_charge": 1, "G₀W₀'s_level_with_the_atoms_held_eV": 0.45, "r²SCAN+rVV10's_relaxation_energy_eV": 0.17, "change_in_a_larger_supercell_eV": -0.06}]}}}}, "HSE06": {"method": {"name": "HSE06 supercell at one k-point, with the atoms relaxed from where r²SCAN+rVV10 left them after a search in PBEsol, and also from where the other hybrid did, and corrected for its size, with r²SCAN+rVV10's changes of energy in a larger supercell of 128 atoms at four k-points", "program": "Our DFT code, after the semilocal runs in VASP 6.6.1, with our own scripts for the search, the relaxations and the size correction", "known_error": "As it's run here, against 9 measured levels of interstitials (all in Si or Ge), this method was 0.13 eV off on average, or 12% of the gap (28% at worst), where guessing mid-gap is 26% off. Any that it didn't find in the gap (2) count as at its edge. That missed our pass mark, since it lacked over a fifth of the levels. It gave no value for 1 more. The tests of the method as it's run here weren't blind: the calculation, and our rules for which values count, were refined after results on those cases had been seen, though nothing was fitted to them."}, "values": {"host_band_gap_eV": 1.15, "stable_charges": [1, 0], "transition_levels": [{"charges": "+1/0", "above_valence_band_eV": 0.71, "below_conduction_band_eV": 0.44}]}}, "DD-RSH-CAM": {"method": {"name": "DD-RSH-CAM supercell at one k-point, with the atoms relaxed from where r²SCAN+rVV10 left them after a search in PBEsol, and also from where the other hybrid did, and corrected for its size, with r²SCAN+rVV10's changes of energy in a larger supercell of 128 atoms at four k-points", "program": "Our DFT code, after the semilocal runs in VASP 6.6.1, with our own scripts for the search, the relaxations and the size correction", "known_error": "As it's run here, against 9 measured levels of interstitials (all in Si or Ge), this method was 0.23 eV off on average, or 20% of the gap (54% at worst), and mostly too high, where guessing mid-gap is 26% off. Any that it didn't find in the gap (2) count as at its edge. That missed our pass mark, since it lacked over a fifth of the levels. It gave no value for 1 more. The tests of the method as it's run here weren't blind: the calculation, and our rules for which values count, were refined after results on those cases had been seen, though nothing was fitted to them."}, "values": {"host_band_gap_eV": 1.45, "stable_charges": [2, 1, 0], "further_charges_may_be_stable": true, "transition_levels": [{"charges": "+2/+1", "above_valence_band_eV": 1.16, "below_conduction_band_eV": 0.29}, {"charges": "+1/0", "above_valence_band_eV": null, "below_conduction_band_eV": null}], "capture_of_a_carrier": {"charge_before": 1, "captures": "hole", "zero_phonon_line_eV": 1.16, "relaxation_energy_eV": 1.72, "mean_phonon_energy_meV": null, "huang_rhys_factor": null, "classical_barrier_to_nonradiative_capture_eV": null, "emission_peak_if_radiative_eV": null, "emission_width_at_300_K_eV": null}}}}, "formation_energy_from_the_elements_in_mid_gap": {"about": "The guest comes from its element at 0 K, and any atom that it replaces returns to its own, so no compound limits their chemical potentials. The Fermi level is in the middle of HSE06's gap, and each method has its own lowest charge there. The elements have r²SCAN's structures and magnetic orders in each method, but for weak moments and moves worth under 0.05 eV, and any change that r²SCAN found in a larger supercell is added in each. Unless it's noted otherwise, the r²SCAN and rev-vdW-DF2 values are VASP's, shifted by our DFT code's difference from it on single points in r²SCAN. The HSE06 value comes from the same code and supercells as its levels, with no dispersion forces. The rev-vdW-DF2 value comes from single points in VASP on r²SCAN's structures and spins, at each charge within 0.5 eV of the lowest in r²SCAN. HSE06's and rev-vdW-DF2's formation energies haven't been checked against measurements. The charge in mid-gap is 0 in r²SCAN+rVV10, +1 in HSE06, 0 in rev-vdW-DF2. HSE06's value rests on elemental Ni, and a hybrid is poorly suited to a magnetic metal.", "r²SCAN+rVV10": {"program": "VASP, shifted towards our DFT code", "charge": 0, "energy_eV": 1.15}, "HSE06": {"program": "our DFT code", "charge": 1, "energy_eV": 0.74, "by_charge_with_fermi_level_at_valence_band_top_eV": {"+1": 0.17, "0": 0.88}}, "rev-vdW-DF2": {"program": "VASP, shifted towards our DFT code", "charge": 0, "energy_eV": 1.05}, "agreement": {"on_the_sign": "they agree", "spread_eV": 0.41, "spread_as_percent_of_the_mean_size": 42}}, "explaining_quantities": {"about": "These are for the first supercell, and the charges that came out stable, except those whose energy is only an estimate. Each functional relaxes from the last one's structure, and stops once it's predicted to gain under 8 meV more (16 in r²SCAN, after its first step), so distances may be a few hundredths of an Å off its own minimum, or still the last one's. One k-point can split bonds that should be equal, by as much as 6% for a soft centre in a narrow gap, and so a splitting of that size doesn't show a real distortion. A guest's move off its site may be false too. Orbitals are Kohn–Sham ones at the supercell's one k-point, which misses the band edges, and count from that functional's own valence-band top with no correction for the cell's charge, so they aren't transition levels. The nearest atoms needn't all be bonded.", "host_band_edges_on_r²SCAN+rVV10's_structure_with_the_mean_potentials_aligned": {"r²SCAN+rVV10": {"valence_band_top_eV": 0.0, "conduction_band_bottom_eV": 0.79}, "HSE06": {"valence_band_top_eV": -0.2, "conduction_band_bottom_eV": 0.96}}, "host_static_permittivity_in_r²SCAN_principal_values": [7.6, 10.7, 10.7], "r²SCAN+rVV10": {"moments_and_shares": "within VASP's atomic spheres", "by_charge": {"+1": {"nearest_atoms_Å": {"Se": [2.46, 2.47], "In": [2.81, 2.81, 2.82, 2.82, 2.82, 2.83]}, "largest_move_of_a_host_atom_Å": 0.21, "the_cell's_moment_μB": 1, "moment_on_the_guest_μB": 0.53, "highest_filled_orbital": {"eV": -0.1, "percent_on_the_guest": 11}, "lowest_empty_orbital": {"eV": 0.41, "percent_on_the_guest": 48}}, "0": {"no_atom_moved_in_this_functional": true, "nearest_atoms_Å": {"Se": [2.39, 2.41], "In": [2.8, 2.81, 2.82, 2.83, 2.85, 2.86]}, "largest_move_of_a_host_atom_Å": 0.3, "the_cell's_moment_μB": 0, "highest_filled_orbital": {"eV": 0.25, "percent_on_the_guest": 41}, "lowest_empty_orbital": {"eV": 1.59, "percent_on_the_guest": 0}}}}, "HSE06": {"moments_and_shares": "Hirshfeld's and Voronoi's, in our DFT code", "by_charge": {"+1": {"nearest_atoms_Å": {"Se": [2.47, 2.47], "In": [2.82, 2.82, 2.83, 2.83, 2.83, 2.84]}, "largest_move_of_a_host_atom_Å": 0.18, "the_cell's_moment_μB": 1, "moment_on_the_guest_μB": 0.77, "highest_filled_orbital": {"eV": -0.16, "percent_on_the_guest": 3}, "lowest_empty_orbital": {"eV": 1.31, "percent_on_the_guest": 33}}, "0": {"no_atom_moved_in_this_functional": true, "nearest_atoms_Å": {"Se": [2.37, 2.39], "In": [2.8, 2.81, 2.82, 2.83, 2.85, 2.86]}, "largest_move_of_a_host_atom_Å": 0.3, "the_cell's_moment_μB": 0, "highest_filled_orbital": {"eV": 0.3, "percent_on_the_guest": 27}, "lowest_empty_orbital": {"eV": 2.01, "percent_on_the_guest": 0}}}}, "DD-RSH-CAM": {"moments_and_shares": "Hirshfeld's and Voronoi's, in our DFT code", "by_charge": {"+2": {"nearest_atoms_Å": {"Se": [2.68, 2.7, 2.73, 2.74, 2.75, 2.76], "In": [3.19]}, "largest_move_of_a_host_atom_Å": 0.43, "the_cell's_moment_μB": 2, "moment_on_the_guest_μB": 1.83, "highest_filled_orbital": {"eV": -0.27, "percent_on_the_guest": 0}, "lowest_empty_orbital": {"eV": 1.72, "percent_on_the_guest": 16}}, "+1": {"nearest_atoms_Å": {"Se": [2.53, 2.53], "In": [2.84, 2.84, 2.85, 2.85, 2.85, 2.85]}, "largest_move_of_a_host_atom_Å": 0.15, "the_cell's_moment_μB": 1, "moment_on_the_guest_μB": 0.94, "highest_filled_orbital": {"eV": -0.22, "percent_on_the_guest": 1}, "lowest_empty_orbital": {"eV": 1.98, "percent_on_the_guest": 14}}}}}, "structure": {"host": {"relaxed_in": "r²SCAN+rVV10", "relaxed_by": "our DFT code", "cell": {"a": 4.019, "c": 25.252}, "sites": [["In", "3a", 0, 0, 0], ["In", "3a", 0, 0, 0.1103], ["Se", "3a", 0, 0, 0.2832], ["Se", "3a", 0, 0, 0.4938]], "starting_structure": "a calculated one from the Materials Project"}, "defect_in_r²SCAN+rVV10": {"supercell_vectors_Å": [[-8.038, 2.32, -8.417], [-2.01, -8.122, -8.417], [-10.048, 1.16, 8.417]], "the_16_nearest_atoms_from_the_guest_by_charge_Å": {"+1": [["Se", 0.01, 0.01, -2.46], ["Se", 0.01, 0.01, 2.47], ["In", 0.0, -2.44, -1.4], ["In", 0.0, -2.44, 1.4], ["In", -2.12, 1.22, -1.39], ["In", -2.11, 1.22, 1.4], ["In", 2.13, 1.23, 1.39], ["In", 2.12, 1.24, -1.4], ["Se", 2.02, -3.48, -2.69], ["Se", -2.0, 3.5, 2.68], ["Se", 2.03, -3.48, 2.68], ["Se", -2.02, -3.49, -2.67], ["In", 4.02, -2.31, -1.4], ["Se", -2.01, 3.5, -2.68], ["Se", -4.04, 0.0, -2.68], ["In", -4.02, -2.32, -1.39]], "0": [["Se", 0.01, 0.0, 2.39], ["Se", -0.02, 0.0, -2.41], ["In", -2.13, 1.22, 1.34], ["In", 0.0, -2.47, 1.33], ["In", 2.15, 1.24, 1.34], ["In", 2.13, 1.24, -1.39], ["In", -0.01, -2.49, -1.4], ["In", -2.18, 1.24, -1.39], ["In", 4.0, -2.3, 1.36], ["In", 0.0, 4.62, 1.36], ["In", -4.01, -2.31, 1.35], ["Se", -2.0, 3.49, 2.67], ["In", 3.99, -2.31, -1.43], ["Se", -2.04, -3.48, 2.66], ["In", -0.01, 4.62, -1.43], ["Se", 2.03, -3.48, 2.67]]}}}, "notes": {"on all the methods": ["Charges from +4 to −2 were calculated, in a supercell of 48 atoms whose images lie 11.9 Å apart. There, at one mean-value k-point, away from Γ, VASP relaxed 86 defect structures with PBEsol, and then, with r²SCAN+rVV10, the best at each charge that the defect held. A relaxation stops, often at its first step in the second functional, once it is predicted to gain under 4 meV more in the first or 8 meV in the second (16 after its first step), and that gain is counted. One that runs out of steps may have up to 50 meV left. The size correction (after Kumagai and Oba) uses a static permittivity of 7.6 to 10.7 by axis. Of the structures in PBEsol, 36 began from random places, at charges of +2, +1 and 0, and six of these came to no usable end. Where PBEsol left other forms near the best there, the lowest few were relaxed in r²SCAN+rVV10 too. Last, four in PBEsol began from the best structure of a nearby charge. That stage found no clearly lower state that is counted. Since the first supercell's size can decide between close structures, one more of them, at a charge of 0, was relaxed in r²SCAN+rVV10 in a larger one too. No clearly lower state came of that.", "Only its likeliest places and some random ones were calculated, so a lower one may have been missed.", "A guest that takes a host atom's site, and leaves that atom between the others, can count as this defect too, but the search often misses such forms. The values aren't compared with those of the two as separate defects, which may cost less.", "Only the nearest neighbours are listed, so longer bonds may be left out.", "Every value leaves out spin–orbit coupling, which in r²SCAN+rVV10 narrows the host's gap by 0.02 eV (3%).", "The host was relaxed with its symmetry kept. On a coarser k-mesh that both codes took, VASP's gap with the supercell's PAW files differs from our DFT code's in HSE06 by −0.017 eV (−1.5%), and in DD-RSH-CAM by −0.008 eV (−0.5%).", "DD-RSH-CAM's share of exact exchange comes from the electronic permittivity in r²SCAN, and wasn't made self-consistent. Fitted to the screening in the random-phase approximation on r²SCAN's bands, its inverse range is 1.18 Å⁻¹.", "The search can still miss a lower structure. In 91 settled defects of a random sample, twelve further random starting structures at each charge that they held lowered the least energy at some Fermi level by over 0.1 eV in 11, in r²SCAN's first supercell. The median of those falls was 0.4 eV (17% of the gap), and the largest 1.9 eV. Counting unstable charges too, 27 of 424 states fell by over 0.1 eV. This record's values include no such further random structures.", "To scale any error here, 0.1 eV is 8.7% of this crystal's gap in HSE06. The tests and other runs of ours that the methods' notes cite mostly used earlier builds of the programs."], "on r²SCAN+rVV10": ["Aligned by the mean electrostatic potential, HSE06's valence-band top lies 0.20 eV below r²SCAN+rVV10's, and its conduction-band bottom 0.17 eV above r²SCAN+rVV10's, whose gap is 0.79 eV with the supercell's settings. Unless it is said below, a deep level stays put while those edges move, so its depth changes by that edge's shift.", "With r²SCAN+rVV10, VASP also relaxed the states that are stable or nearly so in a larger supercell, of 128 atoms whose images lie 16.1 Å apart, and corrected them likewise. That changed their energies by +0.22 eV at +2, +0.06 eV at +1 and 0.00 eV at 0. In that cell they and the perfect crystal were last relaxed with four k-points in place of one, which by itself changed their energies by up to 0.01 eV. But at +2 the run with four can't be used, as it didn't finish, moved the far atoms too or brought one of the defect's levels into a band. So the energy there is less sure, and takes that change from the nearest charge that has its own. The results include those changes, while the structures and the relaxation that follows a capture are the first cell's. Any other charge takes the change of the nearest one that was repeated. Counting from the valence-band top, the first cell alone gave (+1/0) at 0.41 eV.", "At a charge of +1, with one unpaired electron and 62% of the atoms' spin on one Ni, it has 2 Se at 2.47 Å and 6 In at 2.82 Å. At a charge of 0, it has 2 Se at 2.40 Å and 6 In at 2.80 to 2.86 Å.", "At a charge of +1 the defect can capture an electron from the conduction-band bottom, which frees 0.80 eV. The atoms then move, by 2.6 amu^½ Å in mass-weighted distance, and give 0.13 eV to phonons, so the emission peaks at 0.67 eV. Of that relaxation, 0.06 eV is the correction for the cell's size, mostly for the ions' polarisation beyond it. The motion and its forces are only those within the cell. They relax too little within the cell for the phonons' energy to be told from noise, but by a classical estimate the band is 0.19 eV wide at half its height at 300 K. As it came, that energy is 25 meV, for a Huang–Rhys factor of 5.1, which is only for information. The two states' parabolas cross 0.90 eV up, which is the classical barrier to capture without light. Any error in HSE06's gap passes into these energies. This isn't the light of a transition within Ni's own d or f shells, which wasn't calculated. With so little relaxation the barrier can't be told from noise either. In our tests of an earlier version of this method in GaN, emission peaks were 0.15 to 0.9 eV too low, or 4 to 26% of its gap.", "Where Ni has a partly filled d or f shell, its levels are less sure, since r²SCAN misplaces such a shell.", "With the Fermi level at the valence-band top, the formation energy is 4.15 eV at a charge of +4 and 4.52 eV at −2. By these runs those charges are never stable, and in a larger cell the defect may not keep them.", "The chemical potentials rest on energies at 0 K in r²SCAN+rVV10, by our DFT code, of the elements, the host and any competing phases, each relaxed within its symmetry and searched for lower magnetic states in small cells. Those phases were picked from lists of known and predicted crystals by earlier calculations and learned potentials' estimates, so one may have been missed. Unmeasured cells that seem to be only the host with a little of the guest weren't counted."], "on HSE06": ["Our DFT code then relaxed the perfect cell and eight of the defect's structures in HSE06, on the same lattice but without dispersion forces. The perfect cell's atoms moved by up to 0.02 Å, which gained 0.04 eV, and the defect's structures were given the same moves beforehand. The valence-band top and the gap of 1.15 eV are HSE06's by our DFT code for the crystal's own cell, whose atoms were relaxed likewise, but on a k-mesh and with its symmetry kept. That narrowed the gap by 0.01 eV.", "At each structure's end our DFT code searched for a lower electronic state, with the net spin free. The atoms were held in that search, so it can miss a state that is lower only once they have moved. For the states that count it found none more than 0.03 eV lower.", "At a charge of 0 the defect was also relaxed from the structure and spin that it has in DD-RSH-CAM, which gave no clearly lower state that it holds tightly.", "With r²SCAN+rVV10, VASP also relaxed the states that are stable or nearly so in a larger supercell, of 128 atoms whose images lie 16.1 Å apart, and corrected them likewise. That changed their energies by +0.22 eV at +2, +0.06 eV at +1 and 0.00 eV at 0. In that cell they and the perfect crystal were last relaxed with four k-points in place of one, which by itself changed their energies by up to 0.01 eV. But at +2 the run with four can't be used, as it didn't finish, moved the far atoms too or brought one of the defect's levels into a band. So the energy there is less sure, and takes that change from the nearest charge that has its own. HSE06 wasn't run in that cell, and its energies at those charges are given the same changes. Any other charge takes the change of the nearest one that was repeated.", "As the Fermi level rises through the gap, the defect's charge goes from +1 to 0. (+1/0) lies 0.71 eV above the valence-band top and 0.44 eV below the conduction-band bottom. No negative state was found to be stable in the gap.", "Counting from the valence-band top, the study from r²SCAN+rVV10's energies, in HSE06's gap of 1.16 eV on r²SCAN's structure, has (+1/0) at 0.36 eV.", "At a charge of +1, with one unpaired electron and 70% of the atoms' spin on one Ni, it has 2 Se at 2.47 Å and 6 In at 2.83 Å. At a charge of 0, it has 2 Se at 2.38 Å and 6 In at 2.80 to 2.86 Å.", "In HSE06 some of the charge is in a band at a charge of +4, so that state is left out.", "The defect's own relaxation in HSE06 gained 0.01 eV at +2, 0.03 eV at +1, 0.00 eV at 0, 0.00 eV at −1 and 0.01 eV at −2.", "At a charge of 0 the defect can capture a hole from the valence-band top, which frees 0.71 eV. The atoms then move, by 2.7 amu^½ Å in mass-weighted distance, and give 0.24 eV to phonons, so the emission peaks at 0.46 eV. Of that relaxation, 0.07 eV is the correction for the cell's size, mostly for the ions' polarisation beyond it. The motion and its forces are only those within the cell. By the forces that set off that motion, the phonons' mean energy is 21 meV, and so the Huang–Rhys factor is 12. That makes the band 0.17 eV wide at half its height in the cold, and 0.27 eV at 300 K. The two states' parabolas cross 0.22 eV up, which is the classical barrier to capture without light. Any error in HSE06's gap passes into these energies. Stiff modes rule the phonons' mean energy, so the Huang–Rhys factor is a lower bound. This isn't the light of a transition within Ni's own d or f shells, which wasn't calculated. This hybrid's light, as it's calculated here, wasn't checked against measurement.", "Where Ni has a partly filled d or f shell, its levels are less sure, since its starting structures and spins come from semilocal functionals, and a hybrid too can misplace such a shell."], "on DD-RSH-CAM": ["Our DFT code then relaxed the perfect cell and eight of the defect's structures in DD-RSH-CAM, on the same lattice but without dispersion forces. The perfect cell's atoms moved by up to 0.01 Å, which gained 0.04 eV, and the defect's structures were given the same moves beforehand. The valence-band top and the gap of 1.45 eV are DD-RSH-CAM's by our DFT code for the crystal's own cell, whose atoms were relaxed likewise, but on a k-mesh and with its symmetry kept. That narrowed the gap by 0.03 eV. DD-RSH-CAM's share of exact exchange falls from 100% at short range to 14% at long range, which is the inverse of the crystal's electronic permittivity, and is half way between at 0.4 Å.", "At each structure's end our DFT code searched for a lower electronic state, with the net spin free. The atoms were held in that search, so it can miss a state that is lower only once they have moved. At a charge of 0 the state that counts is that search's, with opposed moments and no net spin, and lies 0.73 eV below the state with no net spin from which the search began, which is part of its gain on relaxing. At a charge of −1 that search didn't finish. At a charge of −2 the state that counts is that search's, with opposed moments and no net spin, and lies 0.42 eV below the state with no net spin from which the search began, which is part of its gain on relaxing.", "At a charge of 0 the defect was also relaxed from the structure and spin that it has in HSE06, which gave no clearly lower state that it holds tightly.", "With r²SCAN+rVV10, VASP also relaxed the states that are stable or nearly so in a larger supercell, of 128 atoms whose images lie 16.1 Å apart, and corrected them likewise. That changed their energies by +0.22 eV at +2, +0.06 eV at +1 and 0.00 eV at 0. In that cell they and the perfect crystal were last relaxed with four k-points in place of one, which by itself changed their energies by up to 0.01 eV. But at +2 the run with four can't be used, as it didn't finish, moved the far atoms too or brought one of the defect's levels into a band. So the energy there is less sure, and takes that change from the nearest charge that has its own. DD-RSH-CAM wasn't run in that cell, and its energies at those charges are given the same changes. Any other charge takes the change of the nearest one that was repeated.", "As the Fermi level rises through the gap, the defect's charge goes from +2 to +1, then 0. (+2/+1) lies 1.16 eV above the valence-band top and 0.29 eV below the conduction-band bottom. (+1/0) isn't settled: at a charge of 0, a further electron may well be held like the one before it, but this method can't show by how much. It isn't known whether the defect can turn negative.", "Counting from the valence-band top, the study from r²SCAN+rVV10's energies, in HSE06's gap of 1.2 eV, has (+1/0) at 0.36 eV. That puts (+1/0) 0.80 eV below HSE06's conduction-band bottom.", "At a charge of +2, with two unpaired electrons and 92% of the atoms' spin on one Ni, it has 6 Se at 2.68 to 2.76 Å and 1 In at 3.19 Å. At a charge of +1, with one unpaired electron and 83% of the atoms' spin on one Ni, it has 2 Se at 2.53 Å and 6 In at 2.85 Å.", "In DD-RSH-CAM some of the charge is in a band at a charge of +4, so that state is left out.", "The defect's own relaxation in DD-RSH-CAM gained 0.06 eV at +2, 0.08 eV at +1, 0.76 eV at 0, 0.40 eV at −1 and 0.42 eV at −2.", "At a charge of +1 the defect can capture a hole from the valence-band top, which frees 1.16 eV. The atoms then rearrange, by 37.4 amu^½ Å in mass-weighted distance, and give 1.72 eV to phonons, which is more than that, so it gives off no light. Of that relaxation, 0.21 eV is the correction for the cell's size, mostly for the ions' polarisation beyond it. The motion and its forces are only those within the cell. An atom moves by 1.5 Å or more, even to the nearest copy of the final structure. Any error in DD-RSH-CAM's gap passes into these energies. One pair of parabolas doesn't describe so long a move, so the phonons' energy, the Huang–Rhys factor and the barrier can't be trusted. This isn't the light of a transition within Ni's own d or f shells, which wasn't calculated. This hybrid's light, as it's calculated here, wasn't checked against measurement. This capture's relaxation rests on one k-point in the first supercell, and has no usable check on more. ", "Where Ni has a partly filled d or f shell, its levels are less sure, since its starting structures and spins come from semilocal functionals, and a hybrid too can misplace such a shell.", "These further numbers aren't settled. By DD-RSH-CAM's own states, at +4, +2, +1, 0, −1 and −2, (+1/0) lies 0.03 eV inside the conduction band."]}, "run_times": ["HSE06 single point, with a search for lower states, in our DFT code, 2 runs (48 to 49 atoms): 308 to 355 s each on 8 vCPUs (AMD EPYC).", "HSE06 relaxation, with a search for lower states, in our DFT code, 9 runs (48 to 49 atoms): 374 to 2,086 s each on 8 vCPUs (AMD EPYC, Intel Xeon).", "HSE06 band edges of the host in our DFT code, 2 runs (4 atoms): 7 to 10 s each on 16 vCPUs (AMD EPYC, Intel Xeon).", "HSE06 relaxation of the host's own cell in our DFT code (4 atoms): 19 s on 8 vCPUs (Intel Xeon).", "DD-RSH-CAM single point, with a search for lower states, in our DFT code, 2 runs (48 to 49 atoms): 368 to 7,463 s each on 8 vCPUs (AMD EPYC).", "DD-RSH-CAM relaxation, with a search for lower states, in our DFT code, 9 runs (48 to 49 atoms): 802 to 41,931 s each on 8 vCPUs (AMD EPYC, Intel Xeon).", "DD-RSH-CAM band edges of the host in our DFT code, 2 runs (4 atoms): 15 to 27 s each on 16 vCPUs (Intel Xeon).", "DD-RSH-CAM relaxation of the host's own cell in our DFT code (4 atoms): 23 s on 8 vCPUs (Intel Xeon).", "HSE06 single point of a reference in our DFT code (1 atoms): 94 s on 8 vCPUs (AMD EPYC).", "r²SCAN+rVV10 single point, with a search for lower states, in our DFT code, 3 runs (48 to 49 atoms): 81 to 245 s each on 8 vCPUs (AMD EPYC, Intel Xeon).", "r²SCAN+rVV10 single point of a reference in our DFT code (1 atoms): 5 s on 8 vCPUs (AMD EPYC).", "G₀W₀ of the host in our DFT code (4 atoms): 21 s on 16 vCPUs (AMD EPYC).", "G₀W₀ of a doped supercell in our DFT code (49 atoms): 82 s on 16 vCPUs (Intel Xeon)."]}